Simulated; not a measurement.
{"formula": "Rb2K3InI6", "space_group": "C2/m", "property": "orbital make-up of the electronic states", "method": {"name": "r²SCAN+rVV10, with Löwdin's projections of the states", "program": "our DFT code", "known_error": "In our tests on 61 crystals, our DFT code and VASP agreed within 0.05 eV on a centre and 1 point on a share nine times in ten, but another choice of orbitals often changes a share by 10 to 60% of itself, and typically moves a centre by 0.1 eV, or by 0.3 for an early metal's d and 0.7 for a metal's p."}, "notes": ["Our DFT code projects the states on free atoms' orbitals, made orthogonal by Löwdin's method, and our own script averages over energy, so counts and shares are approximate.", "A shell's centre is the mean energy of the middle 80% of its filled states, over all its element's atoms, and its marks are the means around their 10% and 90% points. Its count includes its share of the bonds, so a formally empty shell has one too.", "Energies are from the valence-band top, and states are counted down to −17 eV. A shell may have gaps between its marks, so its centre is a mean and needn't be a level. Weight in a distant band can pull a mark far out, and the centre too.", "The shares of the highest filled and the lowest empty state are means over any states that are degenerate with them. Those within 0.3 eV can differ, since a flatter band nearby can outweigh that state.", "The rest of the states lies in shells that aren't named, such as most elements' outer s, or in no orbital, as between the atoms. Most metals' empty p shells aren't projected on, so their neighbours' counts and shares take in part of that weight.", "These states are calculated without spin–orbit coupling, which would split I 5p, In 5p and Rb 4p.", "The remaining notes are on the crystal's structure and ground state.", "The gap of a halide in r²SCAN+rVV10 is typically 25 to 35% too narrow, by our tests."], "values": {"filled_shells": {"Rb 4p": {"electrons_per_atom": 6.0, "centre_eV": -10.3, "lower_mark_eV": -10.5, "upper_mark_eV": -10.2}, "K 3p": {"electrons_per_atom": 6.0, "centre_eV": -13.19, "lower_mark_eV": -13.3, "upper_mark_eV": -13.1}, "In 5s": {"electrons_per_atom": 2.0, "centre_eV": -2.49, "lower_mark_eV": -3.8, "upper_mark_eV": -0.1}, "In 5p": {"electrons_per_atom": 0.9, "centre_eV": null, "lower_mark_eV": null, "upper_mark_eV": -1.5}, "I 5p": {"electrons_per_atom": 5.7, "centre_eV": -1.51, "lower_mark_eV": -2.1, "upper_mark_eV": -1.1}}, "shares_within_0.3_eV_of_the_valence_band_top_percent": {"I 5p": 61, "In 5s": 36, "the rest": 3}, "shares_within_0.3_eV_of_the_conduction_band_bottom_percent": {"In 5p": 70, "I 5p": 7, "the rest": 23}, "shares_of_the_highest_filled_state_percent": {"I 5p": 63, "In 5s": 36, "the rest": 2}, "shares_of_the_lowest_empty_state_percent": {"In 5p": 67, "I 5p": 4, "the rest": 29}}, "structure": {"cell": {"a": 21.891, "b": 5.006, "c": 10.049, "beta": 103.67}, "sites": [["Rb", "4i", 0.3347, 0, 0.1694], ["K", "2a", 0, 0, 0], ["K", "4i", 0.3325, 0, 0.6659], ["In", "2c", 0, 0, 0.5], ["I", "4i", 0.1643, 0, 0.0899], ["I", "4i", 0.1657, 0, 0.5736], ["I", "4i", 0.4964, 0, 0.7465]], "relaxed_in": "r²SCAN+rVV10", "starting_structure": "a calculated one from the Alexandria database"}, "ground_state": {"method": "r²SCAN+rVV10", "program": "our DFT code", "energy_above_hull_meV_per_atom": 16, "magnetic_order": "none"}, "notes_on_the_results": {"notes": ["Part of In 5p lies far down, among the s bands, which pull its lower mark down to −11.6 eV, and can pull its centre too, which comes out at −2.97 eV, so neither is given as a value.", "The highest energy at which Rb 4p holds most of the states is −10.16 eV, and the next band begins 6.35 eV above that. The highest energy at which K 3p holds most of the states is −13.11 eV, and the next band begins 1.25 eV above that."]}, "run_times": {"this_property": ["Our DFT code, r²SCAN+rVV10 single point with density of states (12 atoms, 75 k-points, 864-point k-mesh for the density of states): 65 s on 16 vCPUs (AMD EPYC)."]}}